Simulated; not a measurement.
{"formula": "Pr3Au3Bi4", "space_group": "I-43d", "property": "orbital make-up of the electronic states", "method": {"name": "r²SCAN+rVV10, with Löwdin's projections of the states", "program": "our DFT code", "known_error": "In our tests on 61 crystals, our DFT code and VASP agreed within 0.05 eV on a centre and 1 point on a share nine times in ten, but another choice of orbitals often changes a share by 10 to 60% of itself, and typically moves a centre by 0.1 eV, or by 0.3 for an early metal's d and 0.7 for a metal's p."}, "notes": ["Our DFT code projects the states on free atoms' orbitals, made orthogonal by Löwdin's method, and our own script averages over energy, so counts and shares are approximate.", "A shell's centre is the mean energy of the middle 80% of its filled states, over all its element's atoms, and its marks are the means around their 10% and 90% points. Its count includes its share of the bonds, so a formally empty shell has one too.", "Energies are from the valence-band top, and states are counted down to −12 eV, or −17 for Pr 5d, Bi 6s and Bi 6p. A shell may have gaps between its marks, so its centre is a mean and needn't be a level. Weight in a distant band can pull a mark far out, and the centre too.", "The shares of the highest filled and the lowest empty state are means over any states that are degenerate with them. Those within 0.3 eV can differ, since a flatter band nearby can outweigh that state.", "The rest of the states lies in shells that aren't named, such as most elements' outer s, or in no orbital, as between the atoms. Most metals' empty p shells aren't projected on, so their neighbours' counts and shares take in part of that weight.", "The d shell of Pr is wide enough to take in part of the neighbours' states, so its weight in the filled states can be too high.", "These states are calculated without spin–orbit coupling, which would split Au 5d and Bi 6p, and could mix or swap the make-up of the band edges.", "The remaining notes are on the crystal's structure and ground state.", "Pr is calculated as trivalent, with its 4f electrons held in the core, so their moment and levels are left out. Its PAW file is pslibrary's, regenerated with an added f projector that was set by agreement with VASP.", "The ground state leaves out spin–orbit coupling, which may narrow or close its gap.", "Without spin–orbit coupling, the gap in r²SCAN+rVV10 of a compound of Pb, Bi or Po can be far wider than the real one, as it is in PbTe and Bi₂Te₃."], "caution": "The crystal's structure or ground state is in some doubt; see the notes after the results.", "values": {"filled_shells": {"Pr 5d": {"electrons_per_atom": 2.2, "centre_eV": -2.31, "lower_mark_eV": null, "upper_mark_eV": -0.4}, "Au 5d": {"electrons_per_atom": 9.6, "centre_eV": -4.89, "lower_mark_eV": -5.5, "upper_mark_eV": -3.8}, "Bi 6s": {"electrons_per_atom": 1.7, "centre_eV": -10.84, "lower_mark_eV": -11.6, "upper_mark_eV": -6.3}, "Bi 6p": {"electrons_per_atom": 3.6, "centre_eV": -2.4, "lower_mark_eV": -5.5, "upper_mark_eV": -0.5}}, "shares_within_0.3_eV_of_the_valence_band_top_percent": {"Bi 6p": 56, "Pr 5d": 29, "Au 5d": 5, "Bi 6s": 1, "the rest": 8}, "shares_within_0.3_eV_of_the_conduction_band_bottom_percent": {"Pr 5d": 42, "Bi 6p": 23, "Bi 6s": 7, "Au 5d": 6, "the rest": 22}, "shares_of_the_highest_filled_state_percent": {"Bi 6p": 60, "Pr 5d": 25, "Au 5d": 3, "Bi 6s": 1, "the rest": 10}, "shares_of_the_lowest_empty_state_percent": {"Pr 5d": 34, "Bi 6p": 21, "Bi 6s": 10, "Au 5d": 6, "the rest": 30}}, "structure": {"cell": {"a": 10.26}, "sites": [["Pr", "12a", 0.375, 0, 0.25], ["Au", "12b", 0.875, 0, 0.25], ["Bi", "16c", 0.0881, 0.0881, 0.0881]], "relaxed_in": "r²SCAN+rVV10", "starting_structure": "a calculated one from the Materials Project"}, "ground_state": {"method": "r²SCAN+rVV10", "program": "our DFT code", "energy_above_hull_meV_per_atom": 0, "magnetic_order_without_4f_moments": "none"}, "notes_on_the_results": {"notes": ["Part of Pr 5d lies far down, among the s bands, which pull its lower mark down to −7.2 eV, so that isn't given as a value.", "The remaining notes are on the crystal's structure and ground state.", "A further run in VASP shows that spin–orbit coupling may open, close or invert a gap in the ground state."]}, "run_times": {"this_property": ["Our DFT code, r²SCAN+rVV10 single point with density of states (20 atoms, 4×4×4 k-mesh, 8×8×8 k-mesh for the density of states): 75 s on 16 vCPUs (AMD EPYC)."]}}